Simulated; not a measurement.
{"material": "amorphous SiO₂/largely crystalline HfO₂ with an oxide layer of Ge", "family": "dipole layers between amorphous silica and largely crystalline hafnia", "design": {"dopant": "Ge", "codopant": null, "share": 50}, "added_cations_1e14_per_cm2": {"Ge": 7.26}, "method": "Learned potentials made this structure. NEP89 quenched the two films, and PET-MAD relaxed them, and then, with every mass set to 25 u, melted the middle of the stack at 5000 K, held it at 3200 K for 4.5 ps, cooled it to 1400 K in 9 ps and then to 100 K, and relaxed it. r²SCAN at 500 eV (PAW, Γ point, dipole correction) then relaxed it for up to 12 steps, towards 0.12 eV/Å. Atoms tagged 0 stayed where the potentials put them, and those tagged 2 moved as one body. The undoped stacks' and crystalline oxides' values were calculated beforehand in the DFT code, with the same PAW files. A threshold shift is the vacuum step of a blank, which is the same stack with a layer of HfO₂, less this stack's.", "check_against_measurements": "This method missed its check: for six elements, differences between mean shifts were 0.32 V off, where 0.25 was allowed and predicting no change gives 0.44. That supports a large change's direction, and not its size. The other quantities are unchecked. No measured shift was compared for Ge.", "limits": "There is no silicon channel, gate metal or fixed charge, and the layer was put at the interface by hand. The potentials have no explicit long-range electrostatics. PET-MAD's energies favour large dipoles more than r²SCAN's do, so it probably exaggerates differences between layers. The slab's free faces can set its gap. The melt's height is fixed by an assumed volume for each oxide, which the added thickness mostly repeats.", "note": "This is one small glass. Its step scatters from glass to glass by 0.6 to 1.2 V, depending on the layer, so only the mean of many is a prediction. A state's shares are as the DFT code divides it among the atoms, and another division would give other shares.", "zero_of_the_shifts": "The blank only adds HfO₂ to HfO₂, which should shift nothing, yet its vacuum step lies 0.26 ± 0.05 V from that of the stack with no layer, for an unknown cause. So the zero of these shifts is unsure by about that much, and those from the blank were mostly more negative than the measured ones.", "threshold_shift_of_all_cells_V": {"mean": 0.011, "standard_error": 0.078, "cells": 122, "mean_from_the_stack_with_no_layer": 0.277}, "r2SCAN": {"vacuum_step_hafnia_less_silica_eV": -2.069, "slab_gap_eV": 3.922, "highest_filled_state_shares": {"O": 0.95, "Si": 0.03, "Hf": 0.02, "Ge": 0.0}, "lowest_empty_state_shares": {"O": 0.59, "Si": 0.01, "Hf": 0.13, "Ge": 0.27}, "threshold_shift_V": 0.779, "largest_force_left_eV_per_angstrom": 0.105, "dopants": {"Ge": {"effective_coordination_number": 4.22, "oxygen_bond_angstrom": 1.768, "share_of_its_oxygens_on_Si": 0.19, "share_of_its_oxygens_on_Hf": 0.58}}, "Si_O_Si_bridges": 44, "oxygens_on_one_Si": 8, "O_O_bonds": 0}, "structure_from_the_learned_potentials": {"cell_angstrom": [10.5, 10.5, 29.0], "elements": "O Si O Si O O O Si Si Si Si O O O O O O O Si O O O O O O O O Si Si O O O Si Si Si Si O O O O O Si O Si Si O O Si O O O Si Si Si O O Si O O O O O O O O O O Si Si O O Si O O O Hf Hf O O O O Hf Hf O O Hf O O O Hf Hf O Hf O O O O O O Hf Hf Hf O Hf Hf O O O O O O O O O Hf Hf Hf O O O O Hf Hf O O O Hf O O Hf O Hf Hf O Hf O O O O Hf O O O O Ge Ge Ge O Ge O O O O O O O O O O Ge O Ge O Ge O Ge O O", "tags": "000111001000100001110011001000101100001100001110000111111100111110111110122111221122221221111121112222111211111111122221222222111121212122122222111111111111111111111111", "positions_angstrom": [[5.39, 8.342, 5.75], [2.246, 3.444, 5.833], [2.34, 6.485, 7.818], [2.767, 7.676, 11.605], [8.933, 4.727, 10.586], [5.485, 0.355, 11.984], [1.194, 2.421, 5.116], [0.856, 8.887, 6.332], [7.493, 4.212, 9.939], [4.861, 2.137, 6.448], [2.404, 6.354, 6.188], [0.125, 1.775, 7.441], [9.679, 9.596, 10.426], [1.341, 10.381, 5.894], [5.27, 7.155, 8.065], [6.27, 3.005, 6.46], [5.158, 4.375, 8.308], [3.943, 2.93, 10.357], [2.861, 1.747, 10.641], [7.207, 6.104, 13.356], [3.773, 2.955, 5.541], [7.704, 4.504, 8.344], [8.038, 1.931, 17.382], [5.29, 4.254, 13.143], [3.962, 6.274, 5.82], [1.108, 8.76, 7.929], [2.358, 8.084, 10.087], [6.443, 4.4, 7.313], [5.823, 9.786, 6.363], [7.312, 9.922, 5.774], [7.267, 10.366, 10.313], [1.628, 7.661, 5.594], [6.74, 4.742, 12.65], [1.138, 1.537, 13.112], [0.986, 2.712, 8.421], [5.941, 8.342, 8.921], [6.418, 5.698, 6.321], [5.719, 9.681, 7.992], [3.503, 0.293, 10.357], [1.545, 7.166, 12.591], [4.353, 1.982, 7.999], [0.433, 1.247, 5.938], [5.031, 0.62, 5.89], [8.786, 10.09, 6.327], [9.714, 9.888, 12.076], [5.166, 8.658, 10.302], [3.395, 6.14, 11.552], [1.553, 7.498, 8.831], [9.752, 8.802, 6.064], [9.444, 0.815, 5.475], [1.853, 4.984, 5.498], [2.036, 5.598, 12.355], [10.462, 5.089, 10.127], [4.467, 9.83, 11.212], [0.584, 0.101, 12.583], [1.552, 1.587, 14.701], [7.029, 10.316, 11.945], [6.564, 2.8, 9.765], [0.121, 3.906, 9.068], [8.699, 10.322, 7.942], [7.576, 8.194, 9.097], [6.566, 4.959, 11.047], [7.82, 3.558, 13.051], [0.325, 6.546, 9.464], [1.603, 1.869, 9.643], [2.088, 3.343, 7.432], [0.952, 4.851, 11.412], [8.387, 9.622, 9.401], [5.02, 2.976, 9.16], [2.422, 1.897, 12.194], [8.462, 0.432, 12.445], [5.295, 6.881, 6.463], [4.322, 8.532, 15.693], [7.741, 0.522, 23.88], [7.413, 9.272, 22.067], [4.597, 5.927, 19.718], [10.135, 8.851, 16.568], [7.64, 5.724, 19.103], [10.182, 0.526, 23.829], [4.884, 9.278, 21.87], [1.498, 8.95, 15.86], [10.254, 2.119, 19.722], [1.05, 4.021, 22.355], [2.49, 4.02, 23.882], [4.931, 7.526, 23.829], [8.887, 5.772, 23.455], [8.881, 3.666, 19.545], [7.741, 4.021, 23.884], [2.164, 2.271, 22.068], [7.169, 0.5, 18.578], [9.523, 5.484, 16.24], [3.367, 0.636, 16.596], [7.97, 7.763, 13.933], [6.048, 0.505, 20.282], [2.491, 0.52, 23.882], [9.648, 3.058, 15.492], [5.97, 7.529, 20.187], [4.456, 5.748, 15.427], [7.413, 2.273, 22.068], [3.635, 5.771, 23.457], [3.636, 9.27, 23.455], [6.3, 4.023, 22.357], [8.732, 0.674, 19.858], [7.272, 3.819, 18.407], [9.595, 5.851, 19.617], [2.163, 9.272, 22.067], [2.231, 3.32, 17.093], [3.418, 7.642, 20.228], [5.876, 2.213, 18.351], [0.957, 3.888, 20.031], [0.754, 0.447, 20.299], [5.89, 4.14, 20.118], [9.874, 5.203, 14.244], [6.851, 8.975, 12.854], [4.548, 2.297, 19.826], [1.05, 0.522, 22.356], [8.887, 2.272, 23.457], [10.182, 4.027, 23.826], [10.136, 2.279, 21.871], [5.397, 6.568, 17.889], [7.742, 7.521, 23.881], [1.051, 7.522, 22.354], [8.886, 9.271, 23.456], [2.491, 7.52, 23.88], [10.135, 9.281, 21.87], [10.134, 5.78, 21.87], [7.322, 7.639, 18.445], [8.691, 7.744, 20.068], [9.301, 6.976, 17.738], [4.582, 9.4, 19.779], [2.163, 5.77, 22.067], [9.861, 9.4, 19.809], [6.3, 7.522, 22.356], [3.562, 0.614, 19.714], [6.3, 0.521, 22.355], [7.815, 4.693, 16.698], [7.413, 5.771, 22.069], [10.182, 7.527, 23.826], [3.246, 8.812, 18.144], [3.636, 2.271, 23.458], [4.886, 2.277, 21.873], [4.931, 4.026, 23.828], [4.932, 0.523, 23.828], [4.884, 5.78, 21.872], [3.032, 9.416, 16.467], [9.411, 3.605, 13.775], [4.078, 4.455, 14.33], [2.628, 6.083, 18.441], [1.892, 4.374, 18.489], [10.459, 2.613, 12.836], [0.271, 5.036, 17.877], [0.715, 8.854, 18.357], [5.999, 9.36, 18.284], [0.18, 1.677, 17.816], [0.744, 7.293, 20.2], [9.525, 0.073, 15.74], [3.497, 4.012, 19.371], [2.474, 4.713, 13.641], [3.575, 8.92, 12.232], [5.234, 7.109, 16.164], [9.459, 8.51, 12.851], [2.045, 7.713, 19.02], [8.564, 9.43, 18.041], [2.723, 2.117, 15.909], [9.485, 7.437, 15.35], [9.542, 1.63, 16.493], [4.06, 2.913, 15.136], [6.911, 7.576, 15.95]]}, "structure_after_r2SCAN": {"cell_angstrom": [10.5, 10.5, 29.0], "elements": "O Si O Si O O O Si Si Si Si O O O O O O O Si O O O O O O O O Si Si O O O Si Si Si Si O O O O O Si O Si Si O O Si O O O Si Si Si O O Si O O O O O O O O O O Si Si O O Si O O O Hf Hf O O O O Hf Hf O O Hf O O O Hf Hf O Hf O O O O O O Hf Hf Hf O Hf Hf O O O O O O O O O Hf Hf Hf O O O O Hf Hf O O O Hf O O Hf O Hf Hf O Hf O O O O Hf O O O O Ge Ge Ge O Ge O O O O O O O O O O Ge O Ge O Ge O Ge O O", "tags": "000111001000100001110011001000101100001100001110000111111100111110111110122111221122221221111121112222111211111111122221222222111121212122122222111111111111111111111111", "positions_angstrom": [[5.39, 8.342, 5.75], [2.246, 3.444, 5.833], [2.34, 6.485, 7.818], [2.713, 7.673, 11.64], [8.883, 4.746, 10.57], [5.432, 0.376, 11.94], [1.194, 2.421, 5.116], [0.856, 8.887, 6.332], [7.458, 4.211, 9.917], [4.861, 2.137, 6.448], [2.404, 6.354, 6.188], [0.125, 1.775, 7.441], [9.641, 9.577, 10.381], [1.341, 10.381, 5.894], [5.27, 7.155, 8.065], [6.27, 3.005, 6.46], [5.158, 4.375, 8.308], [3.929, 2.899, 10.352], [2.838, 1.725, 10.623], [6.906, 5.988, 13.292], [3.773, 2.955, 5.541], [7.704, 4.504, 8.344], [7.744, 1.868, 17.074], [5.089, 4.052, 12.932], [3.962, 6.274, 5.82], [1.108, 8.76, 7.929], [2.336, 8.058, 10.109], [6.443, 4.4, 7.313], [5.823, 9.786, 6.363], [7.312, 9.922, 5.774], [7.233, 10.395, 10.253], [1.628, 7.661, 5.594], [6.518, 4.652, 12.498], [0.984, 1.505, 12.967], [0.986, 2.712, 8.421], [5.941, 8.342, 8.921], [6.418, 5.698, 6.321], [5.719, 9.681, 7.992], [3.447, 0.259, 10.342], [1.463, 7.186, 12.602], [4.353, 1.982, 7.999], [0.433, 1.247, 5.938], [5.031, 0.62, 5.89], [8.786, 10.09, 6.327], [9.625, 9.811, 12.024], [5.143, 8.659, 10.29], [3.326, 6.131, 11.623], [1.553, 7.498, 8.831], [9.752, 8.802, 6.064], [9.444, 0.815, 5.475], [1.853, 4.984, 5.498], [1.915, 5.613, 12.348], [10.409, 5.112, 10.083], [4.423, 9.814, 11.199], [0.494, 0.029, 12.512], [1.276, 1.58, 14.572], [6.959, 10.309, 11.868], [6.554, 2.788, 9.767], [0.121, 3.906, 9.068], [8.699, 10.322, 7.942], [7.566, 8.186, 9.105], [6.452, 5.014, 10.913], [7.633, 3.473, 12.807], [0.287, 6.562, 9.42], [1.584, 1.859, 9.634], [2.088, 3.343, 7.432], [0.87, 4.884, 11.375], [8.359, 9.624, 9.372], [5.011, 2.97, 9.157], [2.342, 1.861, 12.162], [8.387, 0.362, 12.427], [5.295, 6.881, 6.463], [4.024, 8.41, 15.374], [7.376, 0.442, 23.582], [7.048, 9.192, 21.769], [4.27, 5.853, 19.436], [9.874, 8.816, 16.293], [7.313, 5.647, 18.837], [9.817, 0.447, 23.531], [4.52, 9.198, 21.573], [1.224, 8.928, 15.565], [9.912, 2.043, 19.424], [0.686, 3.942, 22.058], [2.125, 3.941, 23.584], [4.566, 7.447, 23.531], [8.522, 5.692, 23.158], [8.543, 3.58, 19.23], [7.376, 3.942, 23.586], [1.799, 2.192, 21.77], [6.854, 0.436, 18.265], [9.258, 5.405, 15.982], [3.147, 0.529, 16.343], [7.766, 7.649, 13.738], [5.713, 0.441, 19.975], [2.126, 0.441, 23.584], [9.389, 3.032, 15.222], [5.63, 7.455, 19.902], [4.326, 5.614, 15.206], [7.048, 2.193, 21.771], [3.271, 5.691, 23.159], [3.272, 9.19, 23.158], [5.936, 3.944, 22.059], [8.395, 0.605, 19.558], [6.942, 3.762, 18.091], [9.26, 5.772, 19.336], [1.798, 9.192, 21.769], [1.962, 3.235, 16.882], [3.08, 7.575, 19.96], [5.562, 2.138, 18.05], [0.61, 3.812, 19.769], [0.406, 0.368, 20.004], [5.564, 4.063, 19.822], [9.643, 5.176, 13.962], [6.718, 8.923, 12.694], [4.23, 2.203, 19.525], [0.685, 0.442, 22.058], [8.522, 2.193, 23.159], [9.817, 3.947, 23.528], [9.771, 2.199, 21.574], [5.098, 6.495, 17.62], [7.377, 7.442, 23.583], [0.686, 7.442, 22.056], [8.521, 9.192, 23.158], [2.126, 7.441, 23.582], [9.77, 9.201, 21.572], [9.77, 5.701, 21.572], [7.027, 7.559, 18.154], [8.354, 7.683, 19.796], [9.014, 6.882, 17.495], [4.266, 9.318, 19.476], [1.798, 5.691, 21.769], [9.534, 9.321, 19.509], [5.936, 7.442, 22.058], [3.239, 0.53, 19.393], [5.935, 0.442, 22.057], [7.534, 4.656, 16.416], [7.049, 5.691, 21.772], [9.817, 7.447, 23.529], [2.962, 8.697, 17.84], [3.271, 2.191, 23.16], [4.521, 2.198, 21.575], [4.566, 3.946, 23.531], [4.567, 0.444, 23.53], [4.52, 5.701, 21.574], [2.771, 9.328, 16.178], [9.236, 3.563, 13.494], [3.914, 4.314, 14.147], [2.314, 6.0, 18.17], [1.579, 4.3, 18.25], [10.311, 2.563, 12.59], [-0.026, 4.942, 17.614], [0.431, 8.787, 18.076], [5.703, 9.285, 17.996], [-0.121, 1.604, 17.534], [0.411, 7.217, 19.906], [9.247, 0.02, 15.452], [3.158, 3.936, 19.153], [2.28, 4.636, 13.586], [3.544, 8.914, 12.24], [4.984, 7.043, 15.904], [9.316, 8.406, 12.723], [1.732, 7.631, 18.739], [8.28, 9.363, 17.741], [2.503, 2.041, 15.732], [9.242, 7.356, 15.144], [9.259, 1.585, 16.196], [3.883, 2.803, 15.001], [6.66, 7.55, 15.739]]}, "run_times": ["melt and quench of 2 cells with the learned potential PET-MAD, 64 runs (168 atoms): 2,081 to 5,471 s each on 4 vCPUs (AMD EPYC, Intel Xeon).", "r²SCAN relaxation, 127 runs (168 atoms): 105 to 749 s each on 16 vCPUs (AMD EPYC, Intel Xeon).", "HSE06 single point, 4 runs (168 atoms): 431 to 1,491 s each on 16 vCPUs (AMD EPYC, Intel Xeon)."]}